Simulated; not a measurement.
{"formula": "Ba2SrCaRh", "space_group": "P4/mmm", "property": "magnetic ground state among collinear orders", "method": {"name": "r²SCAN", "program": "dft", "known_error": "On metals with no moment on V to Ni or in an f shell in our tests, it told rightly whether a magnet has a net moment or is an antiferromagnet in 4 of 7, gave moments to 7 of 18 that have no magnetic order, and made weak magnets' moments several times too large. Its competing phases and elements may have used any of our builds. Put on one zero, their energies agreed within 0.13 meV per atom in nine of ten, but about one magnetic run in fifty ended in another state."}, "notes": ["The moments are spins alone, and a site's is that within a sphere whose radius is about 0.4 of its atom's shortest bond.", "This is the lowest state found from two collinear starts."], "caution": "Some of these results are doubtful; see the notes after them.", "structure": {"cell": {"a": 6.121, "c": 5.841}, "sites": [["Ba", "2e", 0, 0.5, 0.5], ["Sr", "1a", 0, 0, 0], ["Ca", "1c", 0.5, 0.5, 0], ["Rh", "1d", 0.5, 0.5, 0.5]], "relaxed_in": "r²SCAN", "starting_structure": "a calculated one from the Alexandria database"}, "values": {"magnetic_order": "ferromagnetic", "kind_of_order_is_decided_in_this_method": false, "net_moment_μB_per_formula_unit": 0.7, "magnetisation_T": 0.037, "site_moments_μB": {"Sr": 0.11, "Rh": 0.05}, "spin_polarisation_at_fermi_level_percent": -24}, "ground_state": {"method": "r²SCAN", "program": "dft", "energy_above_hull_meV_per_atom": 83}, "notes_on_the_results": {"notes": ["The polarisation is averaged over about 0.1 eV, and is negative since it favours the minority spin.", "The magnetic order is undecided, since no order with opposed spins was tried. The values are for parallel spins. DFT often gives a metal weak moments that the real one lacks, so this one's may not be real."]}}